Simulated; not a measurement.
{"formula": "Cs", "space_group": "Im-3m", "property": "the elastic constants, and the bulk, shear and Young's moduli", "method": {"name": "small strains, starting from the crystal as relaxed in r²SCAN+rVV10", "program": "our DFT code", "run_in": "r²SCAN+rVV10", "as_run": ["Our DFT code strained the relaxed crystal, in r²SCAN+rVV10."], "in_general": "The cell is strained slightly along each independent direction, its atoms are relaxed, and the elastic constants are read from the stresses, in the ground state's own method and magnetic order. The moduli are Hill's means for a dense polycrystal at 0 K. They say how a perfect crystal gives at first, and nothing of when it yields or breaks. Our DFT code, VASP or ABINIT gives the forces and stresses, and our own scripts fit the constants to them. Outside our DFT code they also relax the atoms, and they correct VASP's stress for its cutoff."}, "notes": ["Our DFT code strained the relaxed crystal, in r²SCAN+rVV10."], "caution": "Some of these results are doubtful; see the notes after them.", "structure": {"cell": {"a": 6.164}, "sites": [["Cs", "2a", 0, 0, 0]], "relaxed_in": "r²SCAN+rVV10", "starting_structure": "a measured one from the Crystallography Open Database"}, "values": {"bulk_modulus_in_GPa": 2, "shear_modulus_in_GPa": 1, "Young's_modulus_in_GPa": 2}, "notes_on_the_results": {"notes": ["Elastic constants in GPa (atoms relaxed under strains of about 2%): C₁₁ = 2.4, C₁₂ = 1.8, C₄₄ = 1.3.", "A polycrystal, by Hill's mean: bulk modulus 2.0 GPa, shear modulus 0.7 GPa, Young's modulus 2.0 GPa, Poisson's ratio 0.34. The crystal is so anisotropic that the mean is only a rough guide, since Reuss's and Voigt's bounds put the shear modulus between 0.6 and 0.9 GPa."]}, "run_times": {"this_calculation": ["Our DFT code, r²SCAN+rVV10 relaxation in a fixed cell for the elastic constants, 2 runs (1 atom, 15×15×15 k-mesh, 1 step): 5 to 6 s each on 16 vCPUs (AMD EPYC)."]}}